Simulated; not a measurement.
{"material": "amorphous SiO₂/largely crystalline HfO₂ with an oxide layer of 50% Ti and 50% U", "family": "dipole layers between amorphous silica and largely crystalline hafnia", "design": {"dopant": "U", "codopant": "Ti", "share": 50}, "added_cations_1e14_per_cm2": {"Ti": 3.63, "U": 3.63}, "method": "Learned potentials made this structure. NEP89 quenched the two films, and PET-MAD relaxed them, and then, with every mass set to 25 u, melted the middle of the stack at 5000 K, held it at 3200 K for 4.5 ps, cooled it to 1400 K in 9 ps and then to 100 K, and relaxed it. r²SCAN at 500 eV (PAW, Γ point, dipole correction) then relaxed it for up to 12 steps, towards 0.12 eV/Å. Atoms tagged 0 stayed where the potentials put them, and those tagged 2 moved as one body. The undoped stacks' and crystalline oxides' values were calculated beforehand in the DFT code, with the same PAW files. A threshold shift is the vacuum step of a blank, which is the same stack with a layer of HfO₂, less this stack's.", "check_against_measurements": "This method missed its check: for six elements, differences between mean shifts were 0.32 V off, where 0.25 was allowed and predicting no change gives 0.44. That supports a large change's direction, and not its size. The other quantities are unchecked. Measured with Ti alone, in other stacks: about +0.25 V for 1 nm of its oxide (Maeng et al., Applied Physics Letters 96, 082905, 2010). No measured shift was compared for U.", "limits": "There is no silicon channel, gate metal or fixed charge, and the layer was put at the interface by hand. The potentials have no explicit long-range electrostatics. PET-MAD's energies favour large dipoles more than r²SCAN's do, so it probably exaggerates differences between layers. The slab's free faces can set its gap. The melt's height is fixed by an assumed volume for each oxide, which the added thickness mostly repeats.", "note": "This is one small glass. Its step scatters from glass to glass by 0.6 to 1.2 V, depending on the layer, so only the mean of many is a prediction. A state's shares are as the DFT code divides it among the atoms, and another division would give other shares.", "zero_of_the_shifts": "The blank only adds HfO₂ to HfO₂, which should shift nothing, yet its vacuum step lies 0.26 ± 0.05 V from that of the stack with no layer, for an unknown cause. So the zero of these shifts is unsure by about that much, and those from the blank were mostly more negative than the measured ones. This layer's mean shift is negative from the blank and positive from the stack with no layer, so the calculation doesn't show which way it moves a threshold.", "threshold_shift_of_all_cells_V": {"mean": -0.193, "standard_error": 0.068, "cells": 116, "mean_from_the_stack_with_no_layer": 0.072}, "r2SCAN": {"vacuum_step_hafnia_less_silica_eV": -2.11, "slab_gap_eV": 1.687, "highest_filled_state_shares": {"O": 0.82, "Si": 0.01, "Hf": 0.0, "U": 0.15, "Ti": 0.02}, "lowest_empty_state_shares": {"O": 0.1, "Si": 0.0, "Hf": 0.01, "U": 0.89, "Ti": 0.0}, "threshold_shift_V": 0.551, "largest_force_left_eV_per_angstrom": 0.097, "dopants": {"Ti": {"effective_coordination_number": 4.46, "oxygen_bond_angstrom": 1.89, "share_of_its_oxygens_on_Si": 0.21, "share_of_its_oxygens_on_Hf": 0.47}, "U": {"effective_coordination_number": 4.13, "oxygen_bond_angstrom": 1.997, "share_of_its_oxygens_on_Si": 0.16, "share_of_its_oxygens_on_Hf": 0.37}}, "Si_O_Si_bridges": 44, "oxygens_on_one_Si": 8, "O_O_bonds": 0}, "structure_from_the_learned_potentials": {"cell_angstrom": [10.5, 10.5, 30.0], "elements": "O O Si O O O O Si Si O O Si O O O Si O O Si Si Si O O Si O O O Si O O Si Si O O O O O Si Si O O O Si Si O O Si O O Si O O O O O O O O O Si O Si Si O O O O Si Si O O Si O Hf O Hf O Hf Hf O O Hf Hf O O O O Hf O O O O O O O Hf O Hf O Hf O Hf O O Hf O O Hf O O O Hf O Hf O O O O O Hf O O O Hf O O O O Hf Hf O Hf Hf Hf O O O Hf O O O O O Hf U O O O Ti U O O O O Ti O U O O O U O Ti O O O Ti O O O O O", "tags": "0111010001010011100100100000110011000100101011101110101000011010111101111122111211212222112221121111121221112222222211111211121212211212222112221111111111111111111111111111", "positions_angstrom": [[2.293, 9.936, 7.328], [7.815, 0.652, 10.165], [3.83, 7.086, 11.247], [3.843, 3.586, 11.042], [10.026, 10.475, 7.533], [9.229, 8.614, 10.546], [7.614, 9.796, 6.224], [3.198, 8.731, 6.734], [0.568, 2.601, 8.801], [0.77, 1.796, 18.436], [9.346, 1.275, 5.436], [4.091, 10.025, 11.634], [1.461, 1.271, 8.809], [9.196, 4.045, 5.568], [1.14, 2.866, 12.094], [6.429, 5.951, 9.902], [3.511, 8.637, 10.986], [6.15, 9.936, 8.38], [1.002, 10.329, 8.228], [5.406, 3.805, 11.593], [3.392, 6.002, 7.61], [3.493, 7.612, 7.886], [5.465, 4.856, 12.83], [0.441, 7.893, 5.933], [5.853, 1.203, 6.418], [0.282, 7.858, 7.575], [1.754, 5.787, 7.676], [6.083, 5.442, 6.875], [7.922, 6.352, 10.274], [5.241, 0.146, 10.67], [0.398, 6.431, 8.385], [9.341, 2.633, 6.357], [6.258, 4.405, 10.367], [4.742, 9.731, 13.092], [2.081, 8.043, 5.662], [0.166, 2.857, 7.259], [4.703, 9.292, 6.252], [2.955, 4.462, 9.936], [6.062, 10.117, 6.764], [10.09, 9.16, 5.352], [9.421, 3.041, 16.91], [6.029, 2.026, 8.879], [4.331, 5.579, 13.718], [9.2, 10.286, 6.128], [0.994, 9.419, 9.588], [1.571, 3.746, 9.478], [0.115, 9.38, 10.947], [9.614, 5.577, 7.79], [10.186, 0.383, 11.346], [7.336, 2.062, 13.088], [9.751, 2.446, 9.725], [6.267, 6.156, 8.318], [3.803, 6.838, 12.849], [4.55, 5.86, 6.409], [4.384, 9.77, 16.042], [10.116, 6.56, 5.422], [7.469, 5.895, 6.102], [5.995, 3.833, 6.879], [8.076, 2.392, 7.337], [6.315, 0.555, 9.567], [2.807, 5.974, 10.579], [9.087, 5.544, 6.213], [9.079, 1.447, 10.815], [3.85, 4.76, 8.58], [0.784, 8.506, 12.172], [0.072, 8.008, 14.693], [5.32, 6.837, 10.653], [0.194, 7.348, 13.217], [6.465, 2.39, 7.361], [8.579, 2.311, 12.082], [0.084, 6.489, 9.959], [9.25, 7.024, 10.805], [6.288, 4.987, 20.84], [7.93, 0.821, 20.48], [4.573, 0.578, 22.638], [8.065, 1.839, 24.217], [2.695, 1.893, 20.248], [1.085, 5.569, 20.524], [2.6, 2.972, 18.334], [6.311, 2.99, 24.646], [2.86, 4.302, 16.866], [3.739, 6.11, 16.933], [9.811, 4.425, 23.115], [9.756, 9.879, 21.019], [4.573, 5.827, 22.633], [9.818, 0.549, 24.591], [1.062, 0.583, 22.634], [4.567, 7.087, 24.214], [2.517, 6.977, 20.187], [7.209, 0.513, 13.518], [9.821, 8.24, 24.644], [8.069, 8.555, 22.831], [4.57, 8.554, 22.826], [6.18, 2.152, 20.67], [9.802, 4.528, 21.006], [4.566, 1.84, 24.217], [4.556, 5.001, 18.764], [4.393, 5.934, 20.514], [7.804, 7.459, 19.453], [6.291, 3.529, 19.008], [2.748, 1.572, 16.836], [1.063, 1.84, 24.216], [9.799, 1.868, 20.535], [1.062, 3.307, 22.825], [1.064, 7.09, 24.211], [2.934, 9.965, 21.004], [4.432, 10.193, 18.694], [9.68, 3.177, 18.918], [6.322, 0.549, 24.589], [4.565, 3.301, 22.822], [2.815, 5.798, 24.576], [9.818, 9.677, 23.118], [8.061, 5.833, 22.634], [2.814, 4.42, 23.112], [8.063, 3.306, 22.827], [1.057, 5.83, 22.631], [1.019, 0.774, 14.266], [2.869, 4.632, 21.041], [1.862, 6.383, 15.891], [9.685, 8.611, 19.322], [4.894, 7.829, 19.938], [2.815, 8.237, 24.642], [1.077, 9.555, 19.26], [4.565, 0.933, 20.462], [8.147, 4.619, 19.008], [6.316, 5.798, 24.59], [10.078, 6.987, 20.444], [6.315, 8.239, 24.648], [2.959, 8.722, 19.317], [6.321, 9.673, 23.12], [8.073, 0.582, 22.636], [1.003, 0.728, 20.444], [8.253, 5.844, 20.529], [6.314, 4.424, 23.117], [5.458, 7.25, 17.499], [9.813, 2.991, 24.644], [2.815, 0.548, 24.585], [8.067, 7.087, 24.218], [2.814, 2.989, 24.642], [6.044, 1.166, 16.117], [8.147, 9.934, 19.004], [1.068, 8.557, 22.82], [9.812, 5.799, 24.586], [2.818, 9.673, 23.117], [6.323, 8.668, 18.475], [6.847, 8.178, 14.218], [6.613, 3.595, 17.041], [4.673, 6.047, 15.205], [7.681, 2.453, 16.185], [0.397, 1.294, 16.038], [2.722, 7.867, 17.539], [6.248, 10.072, 20.871], [3.141, 4.44, 13.866], [10.218, 7.702, 17.609], [1.633, 4.895, 14.821], [7.058, 9.221, 16.816], [2.391, 2.15, 13.124], [2.896, 0.595, 11.754], [1.006, 4.316, 18.97], [0.931, 9.905, 16.566], [6.076, 9.724, 14.73], [3.724, 1.659, 14.212], [0.916, 8.055, 16.347], [8.996, 0.854, 15.836], [7.545, 2.941, 14.439], [7.851, 2.086, 18.846], [4.421, 0.81, 16.968], [9.388, 6.796, 12.396], [4.625, 2.225, 18.574], [5.993, 2.444, 12.21], [0.956, 5.923, 13.485], [0.964, 3.211, 14.98]]}, "structure_after_r2SCAN": {"cell_angstrom": [10.5, 10.5, 30.0], "elements": "O O Si O O O O Si Si O O Si O O O Si O O Si Si Si O O Si O O O Si O O Si Si O O O O O Si Si O O O Si Si O O Si O O Si O O O O O O O O O Si O Si Si O O O O Si Si O O Si O Hf O Hf O Hf Hf O O Hf Hf O O O O Hf O O O O O O O Hf O Hf O Hf O Hf O O Hf O O Hf O O O Hf O Hf O O O O O Hf O O O Hf O O O O Hf Hf O Hf Hf Hf O O O Hf O O O O O Hf U O O O Ti U O O O O Ti O U O O O U O Ti O O O Ti O O O O O", "tags": "0111010001010011100100100000110011000100101011101110101000011010111101111122111211212222112221121111121221112222222211111211121212211212222112221111111111111111111111111111", "positions_angstrom": [[2.293, 9.936, 7.328], [7.805, 0.66, 10.168], [3.755, 7.14, 11.147], [3.783, 3.666, 11.052], [10.026, 10.475, 7.533], [9.194, 8.641, 10.511], [7.614, 9.796, 6.224], [3.198, 8.731, 6.734], [0.568, 2.601, 8.801], [0.376, 2.156, 18.287], [9.346, 1.275, 5.436], [4.094, 10.037, 11.611], [1.461, 1.271, 8.809], [9.196, 4.045, 5.568], [1.208, 2.823, 12.13], [6.394, 5.987, 9.898], [3.459, 8.704, 10.918], [6.15, 9.936, 8.38], [1.002, 10.329, 8.228], [5.333, 3.884, 11.594], [3.392, 6.002, 7.61], [3.493, 7.612, 7.886], [5.371, 4.922, 12.848], [0.441, 7.893, 5.933], [5.853, 1.203, 6.418], [0.282, 7.858, 7.575], [1.754, 5.787, 7.676], [6.083, 5.442, 6.875], [7.88, 6.394, 10.264], [5.253, 0.158, 10.681], [0.398, 6.431, 8.385], [9.341, 2.633, 6.357], [6.221, 4.452, 10.39], [4.719, 9.648, 13.07], [2.081, 8.043, 5.662], [0.166, 2.857, 7.259], [4.703, 9.292, 6.252], [2.913, 4.496, 9.907], [6.062, 10.117, 6.764], [10.09, 9.16, 5.352], [9.121, 3.378, 16.715], [6.029, 2.026, 8.879], [4.178, 5.65, 13.647], [9.2, 10.286, 6.128], [0.98, 9.437, 9.593], [1.543, 3.76, 9.474], [0.068, 9.416, 10.923], [9.614, 5.577, 7.79], [10.143, 0.411, 11.354], [7.258, 2.158, 13.038], [9.748, 2.46, 9.725], [6.267, 6.156, 8.318], [3.662, 6.872, 12.739], [4.55, 5.86, 6.409], [4.419, 9.868, 16.047], [10.116, 6.56, 5.422], [7.469, 5.895, 6.102], [5.995, 3.833, 6.879], [8.076, 2.392, 7.337], [6.314, 0.559, 9.557], [2.743, 6.037, 10.47], [9.087, 5.544, 6.213], [9.052, 1.48, 10.807], [3.85, 4.76, 8.58], [0.741, 8.553, 12.15], [-0.19, 8.124, 14.594], [5.264, 6.881, 10.617], [0.105, 7.413, 13.167], [6.465, 2.39, 7.361], [8.522, 2.366, 12.056], [0.061, 6.504, 9.954], [9.221, 7.049, 10.762], [5.842, 5.393, 20.586], [7.508, 1.207, 20.212], [4.124, 1.013, 22.382], [7.616, 2.275, 23.961], [2.31, 2.3, 20.032], [0.65, 5.998, 20.261], [2.255, 3.288, 18.134], [5.862, 3.426, 24.39], [2.609, 4.522, 16.571], [3.424, 6.389, 16.793], [9.362, 4.861, 22.859], [9.274, 10.295, 20.742], [4.124, 6.263, 22.377], [9.369, 0.985, 24.335], [0.613, 1.019, 22.378], [4.118, 7.523, 23.958], [2.076, 7.4, 19.951], [7.104, 0.61, 13.477], [9.372, 8.676, 24.388], [7.62, 8.991, 22.575], [4.121, 8.99, 22.57], [5.794, 2.546, 20.397], [9.379, 4.939, 20.733], [4.117, 2.275, 23.961], [4.076, 5.306, 18.568], [3.95, 6.347, 20.287], [7.33, 7.877, 19.246], [5.883, 3.898, 18.749], [2.327, 1.793, 16.761], [0.614, 2.276, 23.96], [9.355, 2.277, 20.312], [0.613, 3.743, 22.568], [0.616, 7.526, 23.955], [2.492, 10.378, 20.75], [4.019, 10.558, 18.474], [9.308, 3.597, 18.721], [5.873, 0.985, 24.333], [4.116, 3.737, 22.566], [2.366, 6.233, 24.32], [9.369, 10.113, 22.862], [7.612, 6.269, 22.378], [2.365, 4.856, 22.856], [7.614, 3.742, 22.57], [0.608, 6.266, 22.375], [0.894, 0.919, 14.21], [2.416, 5.064, 20.8], [1.532, 6.555, 15.889], [9.229, 8.99, 19.079], [4.438, 8.221, 19.654], [2.366, 8.673, 24.386], [0.62, 9.941, 19.05], [4.168, 1.304, 20.197], [7.726, 5.001, 18.768], [5.867, 6.234, 24.334], [9.609, 7.404, 20.236], [5.866, 8.675, 24.392], [2.522, 9.14, 19.061], [5.872, 10.109, 22.864], [7.624, 1.018, 22.38], [0.581, 1.127, 20.2], [7.803, 6.244, 20.278], [5.865, 4.86, 22.861], [5.196, 7.446, 17.364], [9.364, 3.427, 24.388], [2.366, 0.984, 24.328], [7.618, 7.523, 23.962], [2.365, 3.425, 24.386], [5.917, 1.337, 16.145], [7.648, 10.316, 18.71], [0.619, 8.993, 22.564], [9.363, 6.235, 24.33], [2.37, 10.109, 22.861], [5.892, 9.03, 18.176], [6.914, 8.281, 14.007], [6.221, 3.947, 16.784], [4.421, 6.25, 15.113], [7.392, 2.742, 16.175], [0.119, 1.493, 15.963], [2.464, 8.212, 17.306], [5.819, 10.472, 20.652], [3.031, 4.471, 13.828], [9.909, 7.932, 17.513], [1.525, 4.987, 14.827], [6.976, 9.134, 16.569], [2.395, 2.151, 13.252], [2.967, 0.66, 11.867], [0.642, 4.706, 18.716], [0.649, 10.1, 16.417], [6.073, 9.735, 14.638], [3.678, 1.594, 14.55], [0.612, 8.229, 16.241], [8.762, 1.016, 15.873], [7.413, 3.049, 14.376], [7.466, 2.461, 18.533], [4.136, 1.118, 16.565], [9.331, 6.814, 12.355], [4.267, 2.558, 18.286], [5.894, 2.508, 12.195], [0.939, 6.05, 13.467], [0.81, 3.324, 14.903]]}, "run_times": ["melt and quench of 2 cells with the learned potential PET-MAD, 64 runs (172 atoms): 2,239 to 7,518 s each on 4 vCPUs (AMD EPYC, Intel Xeon).", "r²SCAN relaxation, 127 runs (172 atoms): 419 to 7,161 s each on 16 vCPUs (AMD EPYC, Intel Xeon).", "HSE06 single point, 3 runs (172 atoms): 728 to 854 s each on 16 vCPUs (AMD EPYC)."]}